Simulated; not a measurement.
{"formula": "NdNi5Sn", "space_group": "P6_3/mmc", "property": "electric field gradients and quadrupole couplings", "method": {"name": "r²SCAN", "program": "our DFT code", "known_error": "In our tests on 74 crystals, none a known magnet or with a U, 83 quadrupole couplings lay typically 10% from the measured ones, but small ones can be far off, and in four salts with nearly degenerate d orbitals Fe's Mössbauer splittings were mostly 1.6 to 3 times too large."}, "notes": ["The gradients are for atoms at rest. Vzz is the tensor's principal value of largest size. A coupling is the size of eQVzz/h, for the isotope's tabulated quadrupole moment Q (Stone, IAEA, INDC(NDS)-0833, 2021). A site's number counts its element's sites in the structure's order.", "Spin–orbit coupling is left out, which can move the gradients at and beside Sn. In our tests it moved some heavy elements' by next to nothing, and Bi's in Bi₂Se₃ by over half.", "The gradient at Ni1, Ni2, Ni3 and Ni4 is less sure than the known error says. In our repeats of gradients over 0.3 × 10²¹ V/m² that passed our other checks, our DFT code's and VASP's sizes differed by over a quarter at 17 of 48 sites of Ni and 12 of 44 of Ir, against 4% of all others.", "The gradients are those of the magnetic state, whose order, uneven filling of the orbitals or slight distortion can give a site a gradient or an asymmetry that the structure's symmetry forbids. Where it makes a site's atoms differ, the largest is given. An NQR line leaves out the hyperfine field of that order, which would split it.", "In our tests on five metals of lanthanides with 4f in the core, each relaxed in both codes, our DFT code's and VASP's gradients at atoms other than the lanthanide and Pt differed by up to a quarter, and small ones and their asymmetries by more.", "Any hyperfine field from the 4f moments of Nd is left out.", "The remaining notes are on the crystal's structure and ground state.", "Nd is calculated as trivalent, with its 4f electrons held in the core, so their moment and levels are left out. Its PAW file is pslibrary's, regenerated with an added f projector that was set by agreement with VASP.", "The ground state's values with spin–orbit coupling are our DFT code's without it, plus the changes that VASP finds in r²SCAN, since our DFT code can't add it with our PAW files that hold 4f electrons in the core.", "r²SCAN can give a metal moments that are too large, or that the real one lacks, and can choose the wrong order."], "caution": "Some of these results are doubtful; see the notes after them.", "values": {"sites": {"Nd1": {"Vzz_1e21_V_per_m2": null}, "Nd2": {"Vzz_1e21_V_per_m2": null}, "Ni1": {"Vzz_1e21_V_per_m2": -0.66, "asymmetry": 0.0, "Vzz_axis": "along c", "isotope": "61Ni", "quadrupole_coupling_size_MHz": 2.57, "highest_NQR_line_MHz": 1.28}, "Ni2": {"Vzz_1e21_V_per_m2": 1.18, "asymmetry": 0.0, "Vzz_axis": "along c", "isotope": "61Ni", "quadrupole_coupling_size_MHz": 4.61, "highest_NQR_line_MHz": 2.3}, "Ni3": {"Vzz_1e21_V_per_m2": -1.64, "asymmetry": 0.0, "Vzz_axis": "along c (towards a neighbouring Sn)", "isotope": "61Ni", "quadrupole_coupling_size_MHz": 6.43, "highest_NQR_line_MHz": 3.21}, "Ni4": {"Vzz_1e21_V_per_m2": -2.08, "asymmetry": 0.41, "Vzz_axis": "at right angles to c", "isotope": "61Ni", "quadrupole_coupling_size_MHz": 8.14, "highest_NQR_line_MHz": 4.18}, "Sn": {"Vzz_1e21_V_per_m2": -10.8, "asymmetry": 0.0}}}, "structure": {"cell": {"a": 4.891, "c": 19.563}, "sites": [["Nd", "2a", 0, 0, 0], ["Nd", "2c", "1/3", "2/3", 0.25], ["Ni", "2b", 0, 0, 0.25], ["Ni", "2d", "1/3", "2/3", 0.75], ["Ni", "4f", "1/3", "2/3", 0.5442], ["Ni", "12k", 0.1663, 0.3326, 0.6474], ["Sn", "4f", "1/3", "2/3", 0.0874]], "relaxed_in": "r²SCAN", "starting_structure": "a calculated one from the Materials Project"}, "ground_state": {"method": "r²SCAN", "program": "our DFT code", "energy_above_hull_meV_per_atom": 6, "magnetic_order_without_4f_moments": "antiferromagnetic", "kind_of_order_is_decided_in_this_method": false}, "notes_on_the_results": {"notes": ["In 10²¹ V/m², Vzz comes out as −1.46 (asymmetry 0.00) at Nd1 and +2.31 (asymmetry 0.00) at Nd2. That isn't given as a value, since the 4f electrons are frozen as a round shell, which leaves out their own gradient.", "By Löwdin's projections, Ni2's d orbitals hold 8.85 electrons, and dxy + dx²−y² − (dxz + dyz)/2 − dz² is +0.21, with z along the axis of Vzz; Ni3's d orbitals hold 8.92 electrons, and dxy + dx²−y² − (dxz + dyz)/2 − dz² is +0.11, with z along the axis of Vzz; Ni4's d orbitals hold 8.86 electrons, and dxy + dx²−y² − (dxz + dyz)/2 − dz² is +0.08, with z along the axis of Vzz. These counts move charge from anions to cations, so they compare only between sites with like neighbours, and to about 0.03 electron. A positive imbalance makes Vzz more positive, but uneven p orbitals, which aren't counted, often outweigh it.", "At Sn, a coarser mesh of k-points may change the gradient by up to a quarter, or by 0.04 × 10²¹ V/m² where it is small.", "The remaining notes are on the crystal's structure and ground state.", "The magnetic order is undecided, since the lowest states are too close to rank with confidence."]}, "run_times": {"this_property": ["Our DFT code, r²SCAN single point with electric field gradients, 2 runs (28 atoms, spin-polarised): 4.2 min (363 k-points) and 5.8 min (243 k-points) on 16 vCPUs.", "Our DFT code, r²SCAN single point (28 atoms, 300 k-points, spin-polarised): 4.9 min on 16 vCPUs (Intel Xeon).", "Together these used 4.0 vCPU-hours."]}}